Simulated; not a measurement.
{"formula": "MgSe", "space_group": "R3m", "property": "large polarons", "method": {"name": "r²SCAN+rVV10, by Fröhlich's model and Feynman's solution of it, from the band masses, the Born charges and the vibrations at Γ, with the response to a field in r²SCAN", "program": "dft", "known_error": "In our tests on six simple semiconductors and halides, the electrons' coupling lay within 20% of the value that follows from measurements in five (listed by Devreese, arXiv:cond-mat/0004497) and was half of it in CuCl (whose measured phonon we took from memory), and holes, edges of d or f bands and compounds of Pb, Bi or Po weren't tested."}, "notes": ["Spin–orbit coupling is left out. Where an edge is made of the levels of Se, other than s levels, it can change that carrier's mass severalfold, and the other values change with the mass.", "Masses are in electron masses, at the polar phonons' energy from each band edge, and α is the Fröhlich coupling. The model leaves out short-range forces, which can trap a carrier whatever its α.", "The remaining notes are on the crystal's structure and ground state.", "The gap in r²SCAN+rVV10 is typically 20 to 30% too narrow, by our tests."], "structure": {"cell": {"a": 4.202, "c": 30.66}, "sites": [["Mg", "3a", 0, 0, 0], ["Mg", "3a", 0, 0, 0.2218], ["Mg", "3a", 0, 0, 0.4443], ["Se", "3a", 0, 0, 0.0838], ["Se", "3a", 0, 0, 0.3058], ["Se", "3a", 0, 0, 0.5281]], "relaxed_in": "r²SCAN+rVV10", "starting_structure": "a calculated one from the Alexandria database"}, "values": {"electron_frohlich_coupling": 0.706, "electron_polaron_binding_meV": 30, "electron_polaron_mass_m_e": 0.25, "hole_frohlich_coupling": 1.77, "hole_polaron_binding_meV": 77, "hole_polaron_mass_m_e": 2.1, "mean_longitudinal_polar_phonon_meV": 43}, "ground_state": {"method": "r²SCAN+rVV10", "program": "dft", "energy_above_hull_meV_per_atom": 20, "magnetic_order": "none"}, "notes_on_the_results": {"notes": ["ε∞ is 4.24 and ε₀ is 6.65, and 1/ε∞ − 1/ε₀, as a mean over directions, is 0.0853. The longitudinal polar modes that screen most lie at about 43 meV.", "Electrons, at Γ: the conductivity mass is 0.22, and α uses ⟨√m⟩² = 0.21. Summed over the polar modes, α is 0.71, and with a mean phonon of 43 meV the length √(ħ/2mω) is 20.4 Å. The polaron is bound by 30.4 meV, and its mass is 0.25.", "Holes, at Γ: the conductivity mass is 1.4, and α uses ⟨√m⟩² = 1.4. Summed over the polar modes, α is 1.77, and with a mean phonon of 43 meV the length √(ħ/2mω) is 8.1 Å. The polaron is bound by 77.3 meV, and its mass is 2.1. With the band's anisotropy, the coupling adds to the polaron's mass, to first order, as α = 2.27 would in a round band. By direction and band, the masses run from about 0.33 to 3.2 or more, so one mass stands for them only roughly.", "Each band within 0.12 eV of an edge is calculated out to 0.4 Å⁻¹ from it, and interpolated smoothly between the calculated directions. The conductivity mass is from the carriers' mean squared speed in those bands, by Boltzmann's weights. Their kT is set to two fifths of the phonons' energy, so that a parabolic band's current would be carried at that energy.", "For the coupling and the range of masses, a band is taken as a parabola in each direction, which understates α and the polaron's mass where it flattens further out. Where it doesn't reach the phonons' energy, the parabola is fitted where it comes nearest to that, and is rough. In the coupling, a split-off band counts by its Boltzmann factor at 300 K, or is left out if it's over 0.04 eV away and flat in some direction. A polaron's mass is the conductivity mass times the factor that Feynman's whole solution gives for the ellipsoid that best fits its band.", "The remaining notes are on the crystal's structure and ground state.", "The crystal lies 20 meV per atom above another structure of this formula, a measured one (COD 9008673) in space group Fm-3m."]}, "run_times": {"this_property": ["r²SCAN+rVV10 finite-difference Γ-point phonons with their ground state (6 atoms, 100 k-points): 27 s on 16 vCPUs (AMD EPYC).", "r²SCAN DFPT permittivity and Born charges with their ground state (6 atoms, 100 k-points, further k-points of its own for the field's response): 33 s on 4 vCPUs (AMD EPYC).", "r²SCAN+rVV10 single point with band energies (6 atoms, 100 k-points, bands at 56 k-points): 12 s on 4 vCPUs (AMD EPYC).", "Together these used 10 vCPU-minutes."]}}